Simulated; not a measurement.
{"formula": "Cu2SiSe2S", "space_group": "Cmc2_1", "property": "surface energy and band edges", "of": {"face": "(3 1 0)", "termination": "Se (out of SiSe2S), with Cu at 0.14 Å, SiSeS (out of SiSe2S) at 1.10 Å and Cu at 1.28 Å beneath it as cut"}, "method": {"name": "r²SCAN on a slab, with HSE06 for the band edges that are marked so", "program": "dft", "known_error": "In our tests on ten faces, ionisation energies were on average 0.4 eV off in HSE06 and 0.8 in r²SCAN, and up to 1.1 and 1.7 too low (MgO), and seven faces' affinities 0.3 and 0.4 eV off on average, and up to 0.9 and 1.2; the surface energy is untested."}, "notes": ["The band edges are the crystal's own, and leave out the face's states in the gap.", "The cut isn't flat, but goes round some atoms.", "The cut breaks 8.5 Cu–Se (2.45 Å) and 2.8 Si–S (2.21 Å) bonds per nm², for the two new faces together.", "The slab is bare and stoichiometric. A learned potential (PET-OMat) chose its cut and starting positions, from which r²SCAN relaxed it, with its middle held. A reconstruction may have been missed.", "The remaining notes are on the crystal's structure and ground state.", "r²SCAN puts Cu's and Ag's filled d levels too high, so such a compound's gap is typically 0.6 to 1.1 eV too narrow, and can close."], "caution": "The crystal's structure or ground state is in some doubt; see the notes after the results.", "structure": {"cell": {"a": 11.426, "b": 6.575, "c": 6.225}, "sites": [["Cu", "8b", 0.1508, 0.1731, 0], ["Si", "4a", 0, 0.3394, 0.4855], ["Se", "8b", 0.1636, 0.1768, 0.3826], ["S", "4a", 0, 0.3485, 0.8521]], "relaxed_in": "r²SCAN", "starting_structure": "a calculated one, made by putting other elements into a structure from the Materials Project or the Crystallography Open Database and relaxing it with the learned potential PET-OMat", "slab": {"atoms": 72, "thickness_A": 19.8, "surface_cell": {"a": 6.22, "b": 11.4, "gamma": 90.0}}}, "values": {"surface_energy_J_per_m2": 0.27, "ionisation_energy_eV": 5.13, "electron_affinity_eV": 4.03, "ionisation_energy_hse06_eV": 5.66, "electron_affinity_hse06_eV": 3.78, "gap_at_face_eV": 0.99, "empty_surface_states_below_conduction_bottom_eV": 0.11, "tensile_surface_stress_averaged_over_directions_N_per_m": 0.3, "outer_atoms_move_out_from_slab_middle_A": {"Se": -0.03}}, "ground_state": {"method": "r²SCAN", "program": "dft", "energy_above_hull_meV_per_atom": 32, "magnetic_order": "none"}, "notes_on_the_results": {"notes": ["Relaxing forms new Cu–Si bonds of 2.40 Å.", "The remaining notes are on the crystal's structure and ground state.", "Another structure of this formula, one from our own calculations in space group Cc, lies 22 meV per atom below the crystal."]}, "run_times": {"this_property": ["The learned potential PET-OMat, first guess at the structure, which DFT may not use (12 atoms): 13 s on 4 vCPUs (AMD EPYC).", "The learned potential PET-OMat, screening and relaxations of candidate slabs, 3 runs (at most 128 atoms): from 55 s (1 face) to 4.8 min (12 faces) on 16 vCPUs (AMD EPYC), summing to 6.8 min.", "r²SCAN relaxation in a fixed cell (24 atoms, 9 k-points, cell with vacuum, 5 steps): 46 s on 4 vCPUs (Intel Xeon 6975P-C).", "r²SCAN relaxation in a fixed cell (48 atoms, 6 k-points, cell with vacuum, 6 steps): 37 s on 16 vCPUs (AMD EPYC).", "r²SCAN single point, 4 runs: from 20 s (12 atoms, 80 k-points) to 2.7 min (48 atoms, 8 k-points, cell with vacuum) on 4 vCPUs (Intel Xeon), summing to 4.7 min.", "r²SCAN relaxation in a fixed cell, 4 runs (cell with vacuum): from 19 s (36 atoms, 9 k-points, 4 steps) to 53 s (72 atoms, 6 k-points, 5 steps) on 16 vCPUs (AMD EPYC), summing to 2.0 min.", "r²SCAN single point, 7 runs: from 16 s (24 atoms, 4 k-points, cell with vacuum) to 62 s (36 atoms, 16 k-points, cell with vacuum) on 4 vCPUs (AMD EPYC), summing to 3.9 min.", "r²SCAN single point, 2 runs (cell with vacuum): 22 s (36 atoms, 25 k-points) and 52 s (72 atoms, 8 k-points) on 16 vCPUs (AMD EPYC).", "r²SCAN single point with band energies, 3 runs (cell with vacuum): from 35 s (36 atoms, 16 k-points, bands at 16 k-points) to 1.9 min (72 atoms, 8 k-points, bands at 14 k-points) on 16 vCPUs (AMD EPYC), summing to 3.3 min.", "r²SCAN single point with band energies, 2 runs (12 atoms, bands at 1 k-point): 12 s (36 k-points) and 14 s (64 k-points) on 4 vCPUs (AMD EPYC).", "HSE06 single point with band energies (12 atoms, 64 k-points, bands at 3 k-points): 42 s on 16 vCPUs (AMD EPYC).", "HSE06 single point, 3 runs (cell with vacuum): from 25 s (24 atoms, 4 k-points) to 2.0 min (48 atoms, 4 k-points) on 16 vCPUs (AMD EPYC), summing to 3.3 min.", "Together these used 5.5 vCPU-hours.", "These runs were for 3 cuts of its faces together."]}}